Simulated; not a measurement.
{"formula": "K2LiVBr6", "space_group": "C2/m", "property": "refractive index and optical absorption", "method": {"name": "r²SCAN+U+rVV10 by independent particles, moved to HSE06's gap, without excitons, local fields, phonons or spin–orbit coupling", "program": "dft", "known_error": "We have no test on magnets, and in our tests on 54 other crystals with direct gaps over 1.2 eV, it missed the refractive index measured below the gap by 3% on average."}, "notes": ["In a magnet one shift for all transitions is crude, and those within an ion's own shell, which colour many such crystals, are missing.", "The onsets share the error of HSE06's gap. In our tests on 44 magnetic insulators of 3d metals, HSE06 missed the measured gap, mostly an edge of absorption, by 0.7 eV on average, and was usually too wide.", "The remaining notes are on the crystal's structure and ground state.", "In our tests on five chlorides and bromides, the gap in r²SCAN with a U was up to 1.5 eV too narrow.", "r²SCAN+U+rVV10 can choose the wrong magnetic order, or give one to a crystal that really has none.", "With a U, an order of the d orbitals can distort a crystal far more than it really does."], "structure": {"cell": {"a": 12.354, "b": 7.257, "c": 6.465, "beta": 100.97}, "sites": [["K", "4i", 0.3319, 0, 0.2686], ["Li", "2a", 0, 0, 0], ["V", "2c", 0, 0, 0.5], ["Br", "4i", 0.1684, 0, 0.8029], ["Br", "8j", 0.0854, 0.2453, 0.3004]], "relaxed_in": "r²SCAN+U+rVV10 (U = 1 eV on V)", "starting_structure": "a calculated one, made by putting other elements into a structure from the Materials Project or the Crystallography Open Database and relaxing it with the learned potential PET-OMat"}, "values": {"refractive_index_at_long_wavelengths": 1.84, "electronic_permittivity": 3.4, "refractive_index_at_589_nm": 1.91, "refractive_index_at_589_nm_by_polarisation": {"at 46° from a": 1.87, "along b": 1.93, "at 35° from c": 1.93}, "birefringence_at_long_wavelengths": 0.043, "birefringence_at_589_nm": 0.062, "abbe_number": 13, "onset_of_direct_absorption_at_1_per_μm_eV": 2.82, "onset_above_band_gap_eV": 0.07, "onset_of_direct_absorption_at_10_per_μm_eV": 3.28, "direct_absorption_at_589_nm_per_μm": 0, "efficiency_of_an_ideal_solar_cell_0.5_μm_thick_by_direct_absorption_percent": 6.2}, "ground_state": {"method": "r²SCAN+U+rVV10", "program": "dft", "energy_above_hull_meV_per_atom": 0, "magnetic_order": "antiferromagnetic"}, "notes_on_the_results": {"notes": ["Every transition is moved up by 1.21 eV, which makes the least direct gap 2.76 eV, as in HSE06. That is also its band gap, to within 0.02 eV.", "The transition across r²SCAN+U+rVV10's least direct gap is forbidden or nearly so: its Kane energy 2|p|²/m is under 0.01 eV. No transition at that point up to 3.0 eV higher has a mean Kane energy of 1 eV.", "Some polarisation reaches 1 per μm at 2.81 eV, and at 3.15 eV all of them do, a spread of 0.33 eV. The first polarisation lies along b and the last at 25° from c, 90° apart. In between, the strongest absorption falls back to 1.2 per μm, at 3.02 eV.", "Up to 10 eV, the mean ε₂, smoothed by 0.1 eV, has peaks of 0.97 at 3.3 eV, 1.9 at 4.9 eV, 2.5 at 5.8 eV and 1.7 at 7.7 eV.", "Sunlight (AM1.5G) offers 3.5 mA/cm² above the band gap of 2.75 eV, of which a film 500 nm thick on a mirror, with no reflection at its front, absorbs 2.8. With only the radiative loss of a perfect absorber with that gap, a film's efficiency would be 6.2%.", "The remaining notes are on the crystal's structure and ground state.", "The crystal's relaxation began in space group P-3m1 with 10 atoms in the primitive cell, and didn't keep that symmetry."]}, "run_times": {"this_property": ["HSE06 single point with band energies (20 atoms, 18 k-points, bands at 4 k-points, spin-polarised): 37 s on 32 vCPUs (AMD EPYC).", "r²SCAN+U+rVV10 single point with independent-particle optics (20 atoms, 72 k-points, 187 bands, k·p interpolation between the k-points, spin-polarised): 69 s on 16 vCPUs (AMD EPYC).", "r²SCAN+U+rVV10 single point with independent-particle optics (20 atoms, 72 k-points, 1 k-point for the optics, 47 empty bands, spin-polarised): 41 s on 16 vCPUs (AMD EPYC).", "Together these used 49 vCPU-minutes."]}}